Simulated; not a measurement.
{"compound": "Sr(C12H26O6)(hfac)2", "formula": "C22H28F12O10Sr", "g_per_mol": 768.1, "ligands_with_charges_guessed_from_their_bond_lengths": {"C12H26O6": "COCCOCCOCCOCCOCCOC, bound by 6 O in the start", "hfac": "FC(F)(F)C(=O)C=C([O-])C(F)(F)F, bound by 2 O in the start"}, "crystal": "This packing is hypothetical. The start is the measured structure of Ba(C12H26O6)(hfac)2 (at 293 K, Motevalli et al., 1996, doi:10.1107/S0108270196011122; COD 2005749), with its Ba replaced by Sr. A real crystal of the compound, if there is one, may pack or join in another way, which would probably make it less volatile. As it's used here, it's in C2/c and is made of molecules, with 4 C22H28F12O10Sr in a primitive cell.", "method": "Plane-wave PAW DFT in VASP 6.6.1, at 520 eV, without spin–orbit coupling. rev-vdW-DF2 relaxed the crystal, with its cell and in its starting symmetry unless a mode at Γ proved clearly unstable, and the free molecule. r²SCAN-D4, r²SCAN+rVV10 and, in all but the dearest crystals, PBE0-D4 are single points on those structures. The compound is taken to stay this crystal and to evaporate whole: melting, other crystal forms, the loss of a ligand and decomposition weren't calculated, so a value doesn't show that it can be sublimed. Each molecule is in a cube that keeps it over 9 Å from its images, with a dipole correction. The crystal's k-mesh is 2×2×1 for its energies, in a primitive cell of 11.9×11.9×23.2 Å, and repeats over at least 10.5 Å for its relaxation. This crystal has no PBE0-D4, as it would probably have taken over 10 hours on the one machine of 32 CPUs that a run has. No larger or smaller molecule was tried in the vapour. Its vibrations weren't calculated, so it has no vapour pressure, and the crystal's stability is untested.", "known_errors": ["In a check against measurements, rev-vdW-DF2 met our marks for enthalpies and temperatures, but missed our mark for changes between like compounds. They're mostly halides, carbonyls, cyclopentadienyls and β-diketonates, with no amide or alkoxide. Some vibrations, single points and gases' shapes were redone after its first scores.", "On 69 measured crystals the enthalpy's mean error was 13% in rev-vdW-DF2, 13% in r²SCAN-D4, 19% in r²SCAN+rVV10 and 11% in PBE0-D4, with biases of +8%, +3%, +17% and +3%. Part of that is the measurements', as two of one compound differ by 13% on average, in the 39 that have several. In rev-vdW-DF2 the change between 92 like pairs was off by 14 kJ/mol (81% of its mean size), with the right sign in 40 of the 53 changes of 10 kJ/mol or more.", "On 29, the kelvins at which a measured pressure is reached were off by 8%, 12%, 8% and 12%, in that order of methods, and the pressures by a mean 1.0, 1.6, 1.0 and 1.7 powers of ten. For the 16 metal-organics, hypothetical packings included, log10 of the calculated pressure over the measured one averaged +1.2, +1.9, +0.1 and +2.4, and 9 M(acac)3's entropies of sublimation were 12 to 20% too high, which r²SCAN+rVV10's high enthalpies offset.", "Hypothetical packings were off by 24% in 25 enthalpies and 15% in 6 temperatures, in rev-vdW-DF2. The worst temperature, ZrBr4's, was off by -44%.", "A second DFT program, our DFT code, repeated 44 early crystals' static energies on the same structures. It differed by a mean 1.5% in r²SCAN+rVV10, but was always lower in rev-vdW-DF2: by 4 to 7% for compounds with carbon, and by up to 18% for halides.", "In small crystals, 680 eV (six tested) or finer grids (five) moved the static energies by 0.6% at most. Another 3 Å on the least vacuum and the mesh's least repeat (eleven) moved them by up to 0.3%, or 2% in SbI3. A larger cell for the vibrations moved six crystals' entropies by up to 1.6%, and their lowest optical modes by up to 7%, but in 39 whose first cell had forces of over 0.04 eV/Å it moved the entropy by up to 6%, and in 17 of those a low mode by 10 to 58%. ", "For a random 30 early molecules of over 35 atoms, a longer search of the gas's shapes, from another seed, gained at most 0.6 kJ/mol (0.3% of the static energy). "], "spin": {"net_unpaired_electrons": "0", "about": "No other spin of the crystal's own molecule was calculated."}, "sublimation": [{"change": "Sr(C12H26O6)(hfac)2, crystal → Sr(C12H26O6)(hfac)2, gas", "static_energy_kJ_per_mol": {"rev-vdW-DF2": 150.5, "r²SCAN-D4": 137.5, "r²SCAN+rVV10": 171.7, "range": "34.2 kJ/mol, 22% of their mean size"}, "enthalpy_at_298_K_kJ_per_mol_guessed_as_2RT_less": {"rev-vdW-DF2": 145.5, "r²SCAN-D4": 132.5, "r²SCAN+rVV10": 166.7, "range": "34.2 kJ/mol, 23% of their mean size"}}], "parts_of_the_first_static_energy_kJ_per_mol": {"parting_the_rigid_molecules_in_rev-vdW-DF2": 165.5, "their_relaxing_in_the_gas_in_rev-vdW-DF2": -15.0, "the_D4_term_of_r²SCAN-D4": 91.3}, "in_rev-vdW-DF2": {"mean_bonds_Å": {"relaxed_crystal": {"Sr–O": 2.707}, "gas": {"Sr–O": 2.689}}, "crystal": {"density_g_per_cm3": 1.714, "short_contacts_between_molecules_Å": {"H···H": 2.05, "F···H": 2.36, "O···H": 2.45}, "space_group": "C2/c", "hall_symbol": "-C 2yc", "cell_Å_and_degrees": [19.318, 13.969, 23.151, 90.0, 107.662, 90.0], "fractional_sites": "Sr 0.7093 0.4484 0.6140; F 0.5692 0.4353 0.8147; F 0.5912 0.5746 0.7801; F 0.6816 0.4817 0.8298; F 0.9531 0.7452 0.5950; F 0.0020 0.6830 0.6853; F 0.0477 0.6501 0.6117; F 0.0162 0.3796 0.6068; F 0.0047 0.4403 0.6909; F 0.9671 0.2938 0.6636; F 0.9007 0.6222 0.4760; F 0.8123 0.7022 0.4950; F 0.7873 0.5871 0.4271; O 0.6525 0.4849 0.7006; O 0.0912 0.8400 0.6097; O 0.8425 0.3900 0.6227; O 0.7655 0.5288 0.5359; O 0.7782 0.6116 0.6703; O 0.6228 0.6053 0.5798; O 0.8076 0.4394 0.7296; O 0.6115 0.4604 0.4992; O 0.7446 0.2732 0.6687; O 0.1950 0.7956 0.5398; C 0.0797 0.8502 0.7101; C 0.8935 0.4961 0.5649; C 0.6165 0.4370 0.7275; C 0.0686 0.8107 0.6520; C 0.8947 0.4243 0.6080; C 0.8285 0.5403 0.5316; C 0.6137 0.4816 0.7880; C 0.0179 0.7218 0.6366; C 0.9709 0.3838 0.6422; C 0.8331 0.6131 0.4826; C 0.7884 0.6922 0.6352; C 0.1015 0.1620 0.6230; C 0.8368 0.6033 0.7257; C 0.0693 0.1109 0.5212; C 0.8183 0.5261 0.7641; C 0.5967 0.5565 0.4764; C 0.7983 0.3565 0.7627; C 0.6307 0.3977 0.4577; C 0.8028 0.2701 0.7250; C 0.1369 0.7981 0.4837; C 0.2565 0.7018 0.6280; C 0.1967 0.7040 0.5686; H 0.0536 0.8167 0.7405; H 0.9439 0.5159 0.5563; H 0.7434 0.6919 0.5929; H 0.8406 0.6865 0.6251; H 0.7881 0.7595 0.6602; H 0.0961 0.2378 0.6088; H 0.1437 0.1532 0.6665; H 0.0491 0.1368 0.6275; H 0.8443 0.6722 0.7506; H 0.8878 0.5860 0.7154; H 0.0598 0.1865 0.5069; H 0.0174 0.0802 0.5235; H 0.8637 0.5176 0.8065; H 0.7682 0.5445 0.7752; H 0.0542 0.0558 0.4318; H 0.6469 0.5887 0.4715; H 0.7456 0.3595 0.7723; H 0.8421 0.3527 0.8065; H 0.6823 0.4220 0.4510; H 0.0879 0.8984 0.4131; H 0.8554 0.2700 0.7153; H 0.7982 0.2037 0.7497; H 0.1483 0.7461 0.4517; H 0.0854 0.7781 0.4924; H 0.2573 0.6299 0.6480; H 0.8100 0.2153 0.6215; H 0.2070 0.6473 0.5387; H 0.1434 0.6908 0.5754"}, "gas": {"Sr(C12H26O6)(hfac)2": {"search": "The learned potential OrbMol-v2 relaxed 16 shaken starts, with any groups turned, and no other isomer tried. DFT relaxed the shape that it has in the crystal's start, and the potential's lowest. They ended within 0.3 kJ/mol.", "ligand_atoms_at_bonding_distance": "Sr has 10 O", "dipole_D": 0.52, "structure_Å": "Sr 0.025 0.007 0.016; F 4.560 -0.815 -3.894; F 4.787 0.378 -2.065; F 3.552 1.130 -3.718; F 0.817 -4.861 -1.721; F 1.676 -4.474 -3.705; F -0.444 -4.045 -3.326; F -2.942 4.299 0.349; F -4.481 2.742 0.146; F -4.231 3.799 2.056; F -2.096 1.467 5.484; F -0.005 0.887 5.152; F -1.600 -0.614 4.978; O 2.049 0.123 -1.573; O 0.274 -2.095 -1.486; O -1.941 1.654 0.410; O -0.615 0.257 2.499; O 1.632 2.011 1.064; O 2.203 -0.996 1.412; O 0.276 2.419 -1.304; O -0.177 -2.392 1.369; O -1.491 0.435 -2.224; O -2.292 -1.435 -0.217; C 2.290 -1.939 -2.776; C -2.309 1.934 2.764; C 2.638 -0.636 -2.388; C 1.121 -2.556 -2.287; C -2.509 2.189 1.392; C -1.389 0.967 3.194; C 3.894 -0.002 -3.028; C 0.805 -3.990 -2.775; C -3.552 3.263 1.003; C -1.285 0.692 4.712; C 1.864 2.119 2.474; C 3.546 -0.688 1.018; C 1.614 3.296 0.433; C 2.107 -2.312 1.968; C 1.504 3.108 -1.058; C 0.706 -2.523 2.485; C -0.056 2.294 -2.689; C -1.538 -2.716 1.660; C -1.465 1.763 -2.766; C -2.280 -2.754 0.349; C -2.838 -0.045 -2.094; C -2.814 -1.450 -1.554; H 2.916 -2.469 -3.488; H -2.901 2.473 3.498; H 1.835 1.103 2.883; H 1.078 2.730 2.953; H 2.850 2.582 2.663; H 4.215 -0.713 1.897; H 3.530 0.316 0.579; H 3.908 -1.411 0.265; H 2.548 3.845 0.668; H 0.754 3.882 0.814; H 2.828 -2.422 2.802; H 2.350 -3.061 1.189; H 1.487 4.100 -1.550; H 2.353 2.520 -1.449; H 0.627 -3.541 2.914; H 0.452 -1.778 3.259; H 0.659 1.619 -3.196; H -0.017 3.287 -3.179; H -1.971 -1.966 2.349; H -1.596 -3.714 2.138; H -2.140 2.413 -2.179; H -1.802 1.741 -3.821; H -3.320 -3.096 0.515; H -1.773 -3.448 -0.346; H -3.328 -0.053 -3.087; H -3.400 0.626 -1.419; H -3.849 -1.846 -1.545; H -2.183 -2.103 -2.185"}}}, "run_times": ["r²SCAN single point on a molecule, to choose its spin, in VASP (73 atoms): 90 s on 32 vCPUs (AMD EPYC).", "rev-vdW-DF2 relaxation of a crystal and its cell in VASP (292 atoms): 4,870 s on 32 vCPUs (AMD EPYC).", "single points on a crystal, up to r²SCAN+rVV10, in VASP (292 atoms): 3,247 s on 32 vCPUs (Intel Xeon).", "rev-vdW-DF2 single point on a molecule in its crystal's shape, in VASP (73 atoms): 171 s on 32 vCPUs (AMD EPYC).", "a search of a molecule's shapes, with the learned potential OrbMol-v2 (73 atoms): 179 s on 8 vCPUs (AMD EPYC).", "rev-vdW-DF2 relaxation of a molecule in VASP, 2 runs (73 atoms): 1,744 to 1,756 s each on 32 vCPUs (AMD EPYC, Intel Xeon).", "single points on a molecule, up to r²SCAN+rVV10, in VASP (73 atoms): 1,064 s on 32 vCPUs (AMD EPYC).", "single points on a molecule, up to PBE0, in VASP (73 atoms): 1,449 s on 32 vCPUs (AMD EPYC)."]}